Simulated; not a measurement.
{"formula": "MgAg4Zn8", "space_group": "Pmm2", "property": "plasma frequency and Fermi velocity", "method": {"name": "r²SCAN", "program": "The DFT code and BoltzTraP2 26.3.1", "known_error": "In our tests on 28 metals, its plasma frequencies missed the measured ones by 13% in the median and were mostly too high, most of all in the magnets Fe and FeSn, at 1.7 and 2.6 times the measured."}, "notes": ["BoltzTraP2 interpolated the bands from 3168 irreducible k-points. The sums over the Fermi surface are at 300 K, without spin–orbit coupling. The plasma frequency is Drude's, unscreened. All electrons are taken to have one mean free path λ, which isn't calculated. Correlations that make electrons heavier are left out."], "values": {"plasma_frequency_eV": 6.9, "rms_fermi_velocity_1e5_m_per_s": 10.6, "resistivity_times_mean_free_path_1e-16_ohm_m2": 11.5, "lowest_plasma_frequency_eV": 5.87, "highest_plasma_frequency_eV": 7.79, "resistivity_times_mean_free_path_along_best_axis_1e-16_ohm_m2": 9.57, "resistivity_times_mean_free_path_along_worst_axis_1e-16_ohm_m2": 15.4}, "structure": {"cell": {"a": 2.845, "b": 4.307, "c": 17.131}, "sites": [["Mg", "1a", 0, 0, 0], ["Ag", "1a", 0, 0, 0.2757], ["Ag", "1b", 0, 0.5, 0.466], ["Ag", "1c", 0.5, 0, 0.7038], ["Ag", "1d", 0.5, 0.5, 0.9035], ["Zn", "1a", 0, 0, 0.5638], ["Zn", "1a", 0, 0, 0.8419], ["Zn", "1b", 0, 0.5, 0.1708], ["Zn", "1b", 0, 0.5, 0.7535], ["Zn", "1c", 0.5, 0, 0.1377], ["Zn", "1c", 0.5, 0, 0.418], ["Zn", "1d", 0.5, 0.5, 0.3234], ["Zn", "1d", 0.5, 0.5, 0.6063]], "relaxed_in": "r²SCAN", "starting_structure": "a calculated one from the Alexandria database"}, "ground_state": {"method": "r²SCAN", "program": "dft", "energy_above_hull_meV_per_atom": 76, "magnetic_order": "none"}, "notes_on_the_results": {"notes": ["The plasma frequency is 7.79 eV along b, 6.91 along a and 5.87 along c, with a root mean square of 6.90. On their own k-mesh, these sums have 0.26 states per eV and atom at the Fermi level.", "The resistivity times λ is 9.57 × 10⁻¹⁶ Ω m² along b, 11.0 along a and 15.4 along c, with a harmonic mean of 11.5."]}, "run_times": {"this_property": ["r²SCAN single point with band energies, 16 runs (13 atoms, 224 k-points): from 16 s (bands at 80 k-points) to 91 s (bands at 320 k-points) on 16 vCPUs, summing to 13 min.", "BoltzTraP2, band interpolation and Boltzmann transport, 4 runs (13 atoms, 8 bands): from 20 s (80 irreducible k-points) to 25 s (190 irreducible k-points) on 4 vCPUs (AMD EPYC), summing to 90 s.", "BoltzTraP2, band interpolation and Boltzmann transport (13 atoms, 8 bands, 3,168 irreducible k-points): 40 s on 32 vCPUs (Intel Xeon).", "Together these used 3.9 vCPU-hours."]}}